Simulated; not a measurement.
{"formula": "AgPdIO6", "space_group": "P-31c", "property": "relaxed structure and formation energy", "method": {"name": "r²SCAN", "program": "dft", "known_error": "On oxides and halides in our tests, it missed measured formation enthalpies by 0.07 eV per atom and volumes by 1% on average. Its competing phases and elements may have used any of our builds. Put on one zero, their energies agreed within 0.13 meV per atom in nine of ten, but about one magnetic run in fifty ended in another state."}, "notes": ["A learned potential took the relaxation's first steps, and DFT finished it. No distortion of lower symmetry was looked for, except any that an order of spins or orbitals brings, so the crystal may be unstable against one.", "The values with spin–orbit coupling rest on a further run, with no atom moved. All the others leave it out.", "The hull is built from a list of measured and predicted phases of these elements, in the same method. Most of those were relaxed by a learned potential and then loosely by DFT, which in a few left the potential's cell as it was.", "In our tests the cohesive energies of 22 transition metals missed by 0.4 eV per atom on average, and a compound carries its elements' errors in proportion.", "Our list of phases has no other structure of this formula, so none was compared.", "r²SCAN puts Cu's and Ag's filled d levels too high, so such a compound's gap is typically 0.8 to 1.5 eV too narrow, and can close."], "structure": {"cell": {"a": 5.167, "c": 10.122}, "sites": [["Ag", "2b", 0, 0, 0], ["Pd", "2c", "1/3", "2/3", 0.25], ["I", "2d", "2/3", "1/3", 0.25], ["O", "12i", 0.0144, 0.3729, 0.6445]], "relaxed_in": "r²SCAN", "before_relaxation": {"source": "a calculated one from the Alexandria database", "space_group": "P-31c", "cell": {"a": 5.246, "c": 10.253}, "sites": [["Ag", "2b", 0, 0, 0], ["Pd", "2c", "1/3", "2/3", 0.25], ["I", "2d", "2/3", "1/3", 0.25], ["O", "12i", 0.0145, 0.3734, 0.6439]]}}, "values": {"formation_energy_eV_per_atom": -0.343, "energy_above_hull_meV_per_atom": 0, "cohesive_energy_eV_per_atom": 3.15, "band_gap_eV": 1.05, "gap_is_direct": false, "least_direct_gap_eV": 1.22, "density_g_per_cm3": 6.2, "volume_Å3_per_atom": 13.0, "magnetic_order": "none", "formation_energy_with_spin_orbit_eV_per_atom": -0.335, "band_gap_with_spin_orbit_eV": 1.03, "least_direct_gap_with_spin_orbit_eV": 1.19, "dimensions_of_bonding": 3, "is_polar": false, "nearest_neighbours_Å": {"I–O": 1.91, "Pd–O": 2.01, "Ag–O": 2.39}, "neighbours": {"Ag": "6 O at 2.39 Å [AgO₆ octahedron, angles 86 to 94°]", "Pd": "6 O at 2.01 Å [PdO₆ octahedron, angles 79 to 94°]", "I": "6 O at 1.91 Å [IO₆ octahedron, angles 84 to 93°]", "O": "1 I at 1.91 Å, 1 Pd at 2.01 Å (I–O–Pd 99°) and 1 Ag at 2.39 Å"}, "shortest_distances_of_other_pairs_Å": {"Ag–Pd": 3.91}, "lowest_mixture_of_other_formulas": [{"formula": "AgPd3O6", "space_group": "Cmmm", "share_of_atoms": 0.37, "formation_energy_eV_per_atom": -0.489, "structure_is_from": "OQMD"}, {"formula": "AgIO3", "space_group": "Pbca", "share_of_atoms": 0.278, "formation_energy_eV_per_atom": -0.319, "structure_is_from": "the Materials Project"}, {"formula": "AgI3O8", "space_group": "I-4", "share_of_atoms": 0.222, "formation_energy_eV_per_atom": -0.266, "structure_is_from": "the Materials Project"}, {"formula": "O2", "space_group": "C2/m", "share_of_atoms": 0.13, "formation_energy_eV_per_atom": -0.028, "structure_is_from": "the Materials Project"}], "energy_above_that_mixture_meV_per_atom": -10}, "notes_on_the_results": {"notes": ["Through its 6 O, Ag shares corners with 6 Pd and 6 I. Through its 6 O, Pd shares edges with 3 I, and corners with 6 Ag. Through its 6 O, I shares edges with 3 Pd, and corners with 6 Ag.", "The formation energy is relative to fcc Ag, fcc Pd (ferromagnetic in r²SCAN, unlike the real metal; the moments lower that metal by about 10 meV per Pd atom), solid I₂ and O₂ molecules.", "No moments survive from a start with parallel spins.", "The band gap is indirect, from Γ to a point near k = (0.22, 0.22, 0.47). The least direct gap lies at a point near k = (0.23, 0.23, 0.42). Here k is in the reciprocal axes of the conventional cell."]}, "run_times": {"relaxation_and_ground_state": ["The learned potential PET-MAD, first guess at the structure, which DFT may not use (18 atoms): 12 s on 4 vCPUs (AMD EPYC).", "r²SCAN single point, 3 runs (18 atoms): from 13 s (32 k-points) to 25 s (48 k-points, spin-polarised) on 4 vCPUs (Intel Xeon), summing to 62 s.", "r²SCAN relaxation (18 atoms, 48 k-points, 6 steps): 19 s on 4 vCPUs (Intel Xeon).", "r²SCAN single point with band energies, 3 runs (18 atoms, 48 k-points): from 21 s (bands at 24 k-points) to 22 s (bands at 35 k-points) on 4 vCPUs (Intel Xeon), summing to 65 s.", "r²SCAN+SOC single point with band energies (18 atoms, 32 k-points, bands at 11 k-points): 11 s on 16 vCPUs (Intel Xeon).", "Together these used 13 vCPU-minutes."]}}